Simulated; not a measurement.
{"fragment": "I", "formula": "I", "covered_by": "Cl*, 7 in the cell, or 6.9 a nm²", "face": "RhAl(110)", "about": "Part of a network of reactions for the thermal atomic layer deposition of RhAl on itself. The slab was cut from the crystal at rev-vdW-DF2's lattice (a = 2.990 Å), and is 6.4 Å thick, with its lowest 50% of atoms held and Al and Rh outermost. In rev-vdW-DF2 it had the lowest surface energy of 8 endings of 5 low-index faces that aren't polar, each in its smallest cell, at chemical potentials midway between those of the film's equilibria with its two neighbouring solids. In rev-vdW-DF2's tests of this slab with Cl, CO and an adatom, a finer k-mesh than the energies' moved an energy of adsorption by up to 0.04 eV (2.3%), a wider cell (where the site was the same) by 0.009 eV (0.5%), and more held layers by 0.06 eV (3.7%), where the percentages are of those energies' mean size.", "method": "Plane-wave PAW DFT in our DFT code. rev-vdW-DF2 made the structures and vibrations, from starts that learned potentials proposed, and r²SCAN+rVV10, optB88-vdW and RPBE are single points on those structures. optB88-vdW is close kin to rev-vdW-DF2, so their agreement shows little. RPBE has no dispersion, so it binds large fragments too weakly, to the slab and to each other. A star marks what is adsorbed. Energies are electronic, with no zero-point energy unless they say so. PET-MAD ran with D3 dispersion. The slab is Al32Rh32, with its lowest 32 atoms held, in a cell of 1.01 nm² by 22.5 Å, with a dipole correction. Its k-mesh is 2×2 shifted for structures and 3×3 for energies, which are extrapolated from a Gaussian smearing of 0.2 eV. Each energy had a search for lower electronic states. rev-vdW-DF2's also tested for a magnet, and the other methods have spin only where it found one. In a bond or a structure the slab's atoms are marked (s) and the layer's (l), and z is from the slab's highest atom under the layer alone. Atoms count as bonded within 1.22 times the sum of their covalent radii plus 0.1 Å, and hollows of different stacking aren't told apart. Wavenumbers are with the slab held still, so by the reduced mass the stretch of a bond to one of its atoms is too low, by up to about half where that atom is much the lighter. The layer is held still too, so the stretch of a heavy atom's bond to one of its light atoms can be several times too low. The layer's copies are spectators, and whatever the equation names is added to them. Every structure has that same count, which stay whole on the slab but are arranged anew, and its energy is taken against the layer alone, as its own search arranged it, which needn't be the lowest way. What is added can squeeze the spectators into the rest of a small cell, which can cost more than on a wide face at this coverage. Only a metal atom that is added, bare or in a complex, may bond to spectators, and not if one of its ligands is their like. Any other bond to one counts as another species, and so as another step. Whether such a layer would form, or last at a process's temperature, isn't tested here.", "the_layer_alone_in_rev-vdW-DF2": {"copies_by_their_bonds": {"Cl to 1 Al and 1 Rh": 4, "Cl to 2 Al and 1 Rh": 2, "Cl to 1 Al and 2 Rh": 1}}, "known_errors": ["Against 9 binding energies of H, O and small molecules on Ru, Rh and Ir, derived from measurements, the mean absolute error was 0.33 eV (29% of the mean size) in rev-vdW-DF2, 0.49 (43%) in r²SCAN+rVV10, 0.33 (29%) in optB88-vdW and 0.29 (25%) in RPBE. In rev-vdW-DF2, all of them were too strong. RPBE's error is mostly that of NH₃ and two alkanes, which it binds too weakly or not at all. In rev-vdW-DF2, 7 differences between them of over 0.2 eV (0.61 on average) were 25% off, and 100% had the right sign. So rev-vdW-DF2 missed our pass mark (0.2 eV and 25%, with differences under 50% off and 85% right in sign). Trends between faces are barely tested. No measured case had a halogen, a precursor or a large ligand, or was on Mo or a compound.", "That check is of clean faces. Among spectators only two values were checked, water's binding among O on Ru and CO's barrier to burning among O on Rh (with 0.44 of a layer, against the measured 0.5), and the mean absolute error was 0.18 eV (20% of the mean size) in rev-vdW-DF2, 0.33 (37%) in r²SCAN+rVV10, 0.18 (21%) in optB88-vdW and 0.27 (30%) in RPBE. These are too few for a pass.", "A lower arrangement may exist. A fragment that is no step's reactant has seldom had such a start.", "Of 161 random states and tops on covered faces, a search twice as long from another seed found one lower by over 0.1 eV for 29 (18%), by 1.12 eV at most, and only a higher one for 25. It found one for 1 of the 2 that had none.", "In 14 random cases with no spin in the narrower cells, VASP's r²SCAN+rVV10 gave the saddles' heights over their two ends within 0.008 eV of this program's on average (1.0% of their mean size), and 0.04 eV at worst."], "search": "The learned potential PET-MAD relaxed 72 starts, and then 32 changes to the lowest. Another learned potential relaxed the lowest again. DFT relaxed 5 of the proposed structures.", "reaction": "I(g) → I*", "its_energy_eV": {"covered": {"rev-vdW-DF2": -2.42, "r²SCAN+rVV10": -2.39, "optB88-vdW": -2.43, "RPBE": -1.65, "range": "0.78 eV, 35% of their mean size (0.04 eV without RPBE)", "signs": "agree"}, "clean": {"rev-vdW-DF2": -3.13, "r²SCAN+rVV10": -3.28, "optB88-vdW": -3.07, "RPBE": -2.54}}, "rise_from_the_clean_face_eV": {"rev-vdW-DF2": 0.71, "r²SCAN+rVV10": 0.88, "optB88-vdW": 0.63, "RPBE": 0.88, "range": "0.25 eV, 32% of their mean size (0.25 eV without RPBE)", "signs": "agree"}, "in_rev-vdW-DF2": {"bonded": "I to 2 Al and 1 Rh", "bonded_on_the_clean_face": "I to 1 Al and 2 Rh", "bonds_to_the_slab_Å": {"I1–Rh(s)": [2.76], "I1–Al(s)": [2.78, 3.24]}, "bader_charge_e": -0.35, "work_function_eV": {"the_layer_alone": 5.66, "with_it": 5.65}, "wavenumbers_cm-1": "56 64 116", "to_the_nearest_spectators_Å": ["I1–Cl(l) 3.75", "I1–Cl(l) 3.77", "I1–Cl(l) 3.80"], "structure_Å": "I1 0.00 0.00 2.20; Al(s) 0.22 2.35 -0.02; Al(s) -1.53 -0.07 -0.12; Rh(s) 1.08 -0.11 -0.34; Cl(l) -0.08 -3.74 1.85; Cl(l) -0.05 3.75 1.84; Cl(l) 3.54 1.31 1.81"}, "run_times": ["a search for a fragment's layers with the learned potential PET-MAD (80 atoms): 2,173 s on 16 vCPUs (AMD EPYC).", "anneals by molecular dynamics, and relaxations with a learned potential, and not DFT (71 atoms): 98 s on one shared H100.", "relaxations with a learned potential, and not DFT, 2 runs (71 to 72 atoms): 1 s each on one shared H100.", "rev-vdW-DF2 relaxation of a slab in our DFT code, 9 runs (71 to 72 atoms): 30 to 99 s each on 16 vCPUs (AMD EPYC, Intel Xeon).", "rev-vdW-DF2 single point on a slab in our DFT code, with a search for lower electronic states, 3 runs (71 to 72 atoms): 10 to 176 s each on 16 vCPUs (AMD EPYC).", "a search for a fragment's poses with the learned potential PET-MAD (65 atoms): 32 s on 16 vCPUs (AMD EPYC).", "a search for a fragment's poses among spectators with the learned potential PET-MAD (72 atoms): 155 s on 16 vCPUs (AMD EPYC).", "r²SCAN+rVV10 single point on a slab in our DFT code, with a search for lower electronic states, 2 runs (71 to 72 atoms): 92 to 119 s each on 16 vCPUs (AMD EPYC).", "optB88-vdW single point on a slab in our DFT code, with a search for lower electronic states, 2 runs (71 to 72 atoms): 32 to 37 s each on 16 vCPUs (AMD EPYC).", "RPBE single point on a slab in our DFT code, with a search for lower electronic states, 2 runs (71 to 72 atoms): 30 to 43 s each on 16 vCPUs (AMD EPYC, Intel Xeon).", "rev-vdW-DF2 force constants of an adsorbate by finite differences in our DFT code (72 atoms): 167 s on 16 vCPUs (Intel Xeon)."]}